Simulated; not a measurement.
{"formula": "Sr6Sn2N", "space_group": "P-3m1", "property": "Mössbauer parameters", "of": {"nucleus": "119Sn"}, "method": {"name": "r²SCAN", "program": "dft", "known_error": "In our tests its isomer shifts missed 27 measured ones by 0.12 mm/s on average, and its splittings were typically a quarter off, and too large for tin(II)."}, "notes": ["The parameters are for atoms at rest. Velocities are for the γ ray of 23.87 keV. The splitting has the sign of eQVzz, for the excited level's tabulated quadrupole moment Q of −132 mb (Stone, IAEA, INDC(NDS)-0833, 2021).", "The hyperfine field rests on the calculated magnetic order, leaves out its orbital and dipolar parts, and isn't given as a value. At Sb in Pd₂MnSb it was 15% too large (Phys. Rev. C 13, OSTI 7362589).", "The isomer shift is against CaSnO₃ or SnO₂, from the density at the nucleus by a straight line that is fitted to the measured shifts of 27 sites. How well it ranks similar crystals hasn't been tested.", "Spin–orbit coupling is left out, which can move the gradients at and beside Sn. In our tests it moved some heavy elements' by next to nothing, and Bi's in Bi₂Se₃ by over half.", "The gradients are those of the magnetic state, whose order, uneven filling of the orbitals or slight distortion can give a site a gradient or an asymmetry that the structure's symmetry forbids.", "The remaining notes are on the crystal's structure and ground state.", "r²SCAN can choose the wrong magnetic order, or give one to a crystal that really has none."], "caution": "The crystal's structure or ground state is in some doubt; see the notes after the results.", "structure": {"cell": {"a": 7.426, "c": 6.094}, "sites": [["Sr", "6i", 0.1662, 0.8338, 0.2313], ["Sn", "2d", "1/3", "2/3", 0.75], ["N", "1a", 0, 0, 0]], "relaxed_in": "r²SCAN", "starting_structure": "a calculated one from the Alexandria database"}, "values": {"sites": {"Sn": {"isomer_shift_mm_per_s": 1.77, "quadrupole_splitting_mm_per_s": -0.13, "Vzz_1e21_V_per_m2": 1.62, "asymmetry": 0, "Vzz_axis": "along c", "contact_hyperfine_field_T": null}}}, "ground_state": {"method": "r²SCAN", "program": "dft", "energy_above_hull_meV_per_atom": 34, "magnetic_order": "ferromagnetic", "kind_of_order_is_decided_in_this_method": false}, "notes_on_the_results": {"notes": ["At Sn the calculation gives a contact hyperfine field of +2.5 T, counted as positive along the crystal's net spin moment.", "By Löwdin's projections, Sn's valence shell holds 1.32 s and 3.31 p electrons, of which the p orbital along the axis of Vzz holds 1.11 electrons, and the two across it 1.10 each on average. These counts move charge from anions to cations, so they compare only between sites with like neighbours, and to about 0.03 electron. In our tests an imbalance of under 0.2 electron followed the gradient poorly. In a few test crystals an s electron was worth about +3.6 mm/s of shift, and a p electron −0.4.", "The remaining notes are on the crystal's structure and ground state.", "The crystal lies 34 meV per atom above another structure of this formula, one from Alexandria in space group Fm-3m.", "The magnetic order is undecided, since a rougher run with opposed spins, which are slight within the atomic spheres, ended near or below parallel spins and wasn't followed up.", "In r²SCAN, a gap as narrow as this crystal's is often half the real one, or less."]}, "run_times": {"this_property": ["r²SCAN single point with electric field gradients (9 atoms, 150 k-points, spin-polarised): 22 s on 4 vCPUs (AMD EPYC).", "r²SCAN single point (9 atoms, 150 k-points, spin-polarised): 29 s on 4 vCPUs (AMD EPYC).", "Together these used 3.4 vCPU-minutes."]}}